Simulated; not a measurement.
{"material": "amorphous SiO₂/largely crystalline HfO₂ with an oxide layer of 75% Ge and 25% Be", "family": "dipole layers between amorphous silica and largely crystalline hafnia", "design": {"dopant": "Ge", "codopant": "Be", "share": 25}, "added_cations_1e14_per_cm2": {"Be": 1.81, "Ge": 5.44}, "method": "Learned potentials made this structure. NEP89 quenched the two films, and PET-MAD relaxed them, and then, with every mass set to 25 u, melted the middle of the stack at 5000 K, held it at 3200 K for 4.5 ps, cooled it to 1400 K in 9 ps and then to 100 K, and relaxed it. r²SCAN at 500 eV (PAW, Γ point, dipole correction) then relaxed it for up to 12 steps, towards 0.12 eV/Å. Atoms tagged 0 stayed where the potentials put them, and those tagged 2 moved as one body. The undoped stacks' and crystalline oxides' values were calculated beforehand in the DFT code, with the same PAW files. A threshold shift is the vacuum step of a blank, which is the same stack with a layer of HfO₂, less this stack's.", "check_against_measurements": "This method missed its check: for six elements, differences between mean shifts were 0.32 V off, where 0.25 was allowed and predicting no change gives 0.44. That supports a large change's direction, and not its size. The other quantities are unchecked. No measured shift was compared for Be. No measured shift was compared for Ge.", "limits": "There is no silicon channel, gate metal or fixed charge, and the layer was put at the interface by hand. The potentials have no explicit long-range electrostatics. PET-MAD's energies favour large dipoles more than r²SCAN's do, so it probably exaggerates differences between layers. The slab's free faces can set its gap. The melt's height is fixed by an assumed volume for each oxide, which the added thickness mostly repeats.", "note": "This is one small glass. Its step scatters from glass to glass by 0.6 to 1.2 V, depending on the layer, so only the mean of many is a prediction. A state's shares are as the DFT code divides it among the atoms, and another division would give other shares.", "zero_of_the_shifts": "The blank only adds HfO₂ to HfO₂, which should shift nothing, yet its vacuum step lies 0.26 ± 0.05 V from that of the stack with no layer, for an unknown cause. So the zero of these shifts is unsure by about that much, and those from the blank were mostly more negative than the measured ones. This layer's mean shift is negative from the blank and positive from the stack with no layer, so the calculation doesn't show which way it moves a threshold.", "threshold_shift_of_all_cells_V": {"mean": -0.013, "standard_error": 0.083, "cells": 125, "mean_from_the_stack_with_no_layer": 0.26}, "r2SCAN": {"vacuum_step_hafnia_less_silica_eV": -1.253, "slab_gap_eV": 4.196, "highest_filled_state_shares": {"Si": 0.0, "O": 0.95, "Hf": 0.04, "Be": 0.0, "Ge": 0.0}, "lowest_empty_state_shares": {"Si": 0.03, "O": 0.59, "Hf": 0.12, "Be": 0.03, "Ge": 0.23}, "threshold_shift_V": -0.769, "largest_force_left_eV_per_angstrom": 0.073, "dopants": {"Be": {"effective_coordination_number": 2.64, "oxygen_bond_angstrom": 1.528, "share_of_its_oxygens_on_Si": 0.4, "share_of_its_oxygens_on_Hf": 0.4}, "Ge": {"effective_coordination_number": 4.09, "oxygen_bond_angstrom": 1.767, "share_of_its_oxygens_on_Si": 0.32, "share_of_its_oxygens_on_Hf": 0.64}}, "Si_O_Si_bridges": 43, "oxygens_on_one_Si": 10, "O_O_bonds": 0}, "structure_from_the_learned_potentials": {"cell_angstrom": [10.5, 10.5, 29.0], "elements": "Si O O Si O O Si O O O O O O O O O O O Si Si O Si O O O O Si Si O O Si O O Si Si O Si O Si Si O O O O Si Si O O O O O O O Si Si O O O Si Si Si O O Si O O O Si O O O Si O Hf Hf O Hf O O O Hf O O Hf O O O O O O Hf Hf Hf O O O O Hf O Hf Hf O O Hf Hf O O Hf O Hf Hf O Hf O Hf O Hf O O O O O Hf O O Hf O O O Hf O O O O O O O O O O O Hf O Hf O O Be O Ge Ge O O Ge O O O O O O O Ge Ge Ge O Be O", "tags": "1101100101110010011011110110010001000101000001111001001000110110100010101112221221122122211212112222111212211222211211112211221211212112212211121111111111111111111111", "positions_angstrom": [[5.439, 10.063, 11.207], [3.32, 6.548, 10.112], [6.627, 9.704, 5.599], [10.5, 9.844, 9.437], [8.562, 4.546, 12.621], [6.718, 4.893, 7.793], [4.509, 2.993, 8.506], [5.875, 2.963, 9.391], [7.6, 8.615, 7.891], [2.702, 1.11, 15.089], [6.239, 10.05, 17.865], [6.515, 9.526, 10.161], [5.556, 5.339, 5.456], [1.045, 4.351, 6.116], [4.132, 10.063, 10.197], [8.348, 3.036, 8.456], [1.243, 9.675, 5.73], [7.727, 4.747, 10.256], [9.133, 4.603, 11.066], [0.204, 8.68, 6.506], [5.215, 8.997, 12.418], [6.294, 2.033, 13.074], [2.837, 3.207, 13.497], [1.4, 7.695, 14.657], [4.457, 6.346, 7.575], [1.12, 9.939, 13.344], [2.868, 6.393, 11.687], [7.862, 9.688, 6.676], [9.864, 2.401, 6.419], [9.886, 3.258, 10.578], [4.021, 10.445, 8.616], [7.293, 3.114, 6.008], [2.915, 6.08, 5.482], [0.67, 2.449, 9.936], [3.371, 5.82, 8.638], [4.822, 3.277, 6.926], [7.117, 3.914, 9.036], [7.898, 2.031, 13.549], [1.555, 5.878, 6.372], [6.973, 4.852, 12.987], [3.652, 4.265, 9.055], [3.831, 10.454, 5.495], [1.917, 5.953, 7.953], [3.85, 1.557, 8.705], [6.113, 4.17, 6.454], [1.705, 3.573, 12.474], [6.702, 6.357, 12.404], [0.308, 8.694, 10.544], [5.954, 0.965, 11.849], [1.891, 1.73, 6.348], [5.171, 9.845, 7.634], [1.778, 2.678, 11.091], [8.015, 0.734, 7.164], [0.844, 2.901, 6.853], [9.799, 7.535, 11.12], [9.223, 9.119, 5.998], [2.683, 10.059, 7.78], [0.941, 3.118, 8.466], [1.024, 8.307, 13.175], [7.823, 8.987, 9.466], [2.395, 0.167, 6.293], [1.918, 5.117, 11.962], [5.266, 1.646, 14.244], [8.362, 2.306, 6.985], [8.92, 10.174, 9.518], [4.749, 7.971, 5.576], [0.517, 7.113, 6.115], [4.431, 6.442, 5.961], [8.367, 7.783, 10.403], [0.293, 8.938, 8.113], [0.636, 0.821, 9.669], [5.069, 9.499, 6.035], [10.271, 7.27, 19.867], [9.101, 3.661, 17.773], [9.014, 0.433, 16.945], [3.698, 9.016, 21.725], [4.816, 7.267, 22.014], [6.18, 0.264, 23.486], [2.272, 3.496, 19.148], [3.697, 5.521, 21.725], [4.813, 0.266, 22.011], [2.259, 0.232, 18.833], [10.033, 5.942, 10.857], [7.479, 9.01, 23.114], [3.698, 2.018, 21.723], [5.791, 7.653, 14.803], [8.948, 5.513, 21.726], [6.225, 2.01, 21.528], [8.623, 0.26, 23.536], [5.342, 5.321, 17.584], [6.483, 6.08, 16.13], [2.23, 9.014, 23.118], [9.106, 7.155, 18.051], [3.374, 3.768, 23.538], [2.104, 7.756, 12.132], [5.136, 3.86, 19.835], [8.623, 3.759, 23.535], [4.813, 3.769, 22.011], [8.628, 7.262, 23.542], [7.476, 2.009, 23.112], [6.525, 1.998, 19.345], [10.388, 1.976, 17.734], [0.244, 3.297, 13.215], [2.228, 2.016, 23.113], [4.181, 0.036, 18.078], [0.932, 3.767, 23.487], [8.95, 9.01, 21.725], [0.97, 9.024, 19.425], [2.275, 7.461, 19.948], [10.067, 7.262, 22.017], [10.063, 3.761, 22.012], [0.979, 9.005, 21.534], [7.478, 5.511, 23.114], [7.741, 10.185, 15.601], [7.017, 9.268, 19.553], [3.38, 7.269, 23.544], [0.991, 1.917, 19.402], [0.494, 9.927, 16.145], [3.29, 3.481, 16.195], [5.056, 0.118, 19.899], [6.226, 9.008, 21.53], [6.186, 7.262, 23.488], [3.89, 3.834, 17.957], [10.344, 3.692, 19.844], [6.182, 3.765, 23.486], [2.228, 5.517, 23.117], [10.113, 1.344, 14.964], [0.975, 2.01, 21.53], [9.126, 3.66, 15.728], [6.514, 5.451, 19.387], [6.226, 5.512, 21.529], [3.787, 8.551, 17.804], [0.976, 5.51, 21.532], [7.83, 1.903, 17.639], [7.704, 0.491, 19.98], [3.374, 0.268, 23.536], [8.947, 2.009, 21.722], [4.113, 6.341, 12.73], [0.936, 7.261, 23.493], [0.932, 0.266, 23.487], [10.464, 0.208, 19.959], [1.163, 5.414, 19.418], [5.049, 7.054, 19.823], [10.064, 0.261, 22.012], [6.095, 3.569, 12.504], [10.03, 7.807, 12.724], [4.328, 0.717, 14.927], [6.878, 7.838, 17.006], [9.354, 2.832, 14.208], [0.434, 8.122, 16.026], [7.659, 3.747, 19.357], [9.363, 7.445, 16.025], [6.336, 9.313, 16.159], [7.859, 5.501, 17.535], [4.861, 1.987, 18.018], [0.86, 7.873, 17.698], [10.327, 5.388, 17.958], [2.883, 5.721, 18.249], [6.808, 4.945, 14.59], [7.635, 7.228, 19.53], [3.607, 7.214, 18.845], [1.111, 0.429, 14.784], [5.453, 7.398, 13.078], [4.74, 10.116, 15.917], [3.016, 2.788, 14.902], [8.966, 9.304, 18.198]]}, "structure_after_r2SCAN": {"cell_angstrom": [10.5, 10.5, 29.0], "elements": "Si O O Si O O Si O O O O O O O O O O O Si Si O Si O O O O Si Si O O Si O O Si Si O Si O Si Si O O O O Si Si O O O O O O O Si Si O O O Si Si Si O O Si O O O Si O O O Si O Hf Hf O Hf O O O Hf O O Hf O O O O O O Hf Hf Hf O O O O Hf O Hf Hf O O Hf Hf O O Hf O Hf Hf O Hf O Hf O Hf O O O O O Hf O O Hf O O O Hf O O O O O O O O O O O Hf O Hf O O Be O Ge Ge O O Ge O O O O O O O Ge Ge Ge O Be O", "tags": "1101100101110010011011110110010001000101000001111001001000110110100010101112221221122122211212112222111212211222211211112211221211212112212211121111111111111111111111", "positions_angstrom": [[5.454, 9.919, 11.196], [3.423, 6.504, 10.114], [6.627, 9.704, 5.599], [10.473, 9.805, 9.446], [8.655, 4.489, 12.549], [6.718, 4.893, 7.793], [4.509, 2.993, 8.506], [5.875, 2.969, 9.388], [7.6, 8.615, 7.891], [2.848, 0.809, 14.935], [6.439, 9.748, 17.651], [6.493, 9.223, 10.214], [5.556, 5.339, 5.456], [1.045, 4.351, 6.116], [4.163, 10.027, 10.183], [8.348, 3.036, 8.456], [1.243, 9.675, 5.73], [7.776, 4.737, 10.232], [9.203, 4.541, 11.002], [0.204, 8.68, 6.506], [5.197, 8.893, 12.449], [6.403, 1.883, 12.977], [2.956, 2.97, 13.363], [1.539, 7.486, 14.486], [4.457, 6.346, 7.575], [1.191, 9.76, 13.201], [2.946, 6.259, 11.664], [7.862, 9.688, 6.676], [9.864, 2.401, 6.419], [9.902, 3.16, 10.563], [4.021, 10.445, 8.616], [7.293, 3.114, 6.008], [2.915, 6.08, 5.482], [0.685, 2.39, 9.9], [3.371, 5.82, 8.638], [4.822, 3.277, 6.926], [7.117, 3.914, 9.036], [8.01, 1.866, 13.421], [1.555, 5.878, 6.372], [7.052, 4.711, 12.859], [3.652, 4.265, 9.055], [3.831, 10.454, 5.495], [1.917, 5.953, 7.953], [3.85, 1.557, 8.705], [6.113, 4.17, 6.454], [1.796, 3.42, 12.415], [6.724, 6.223, 12.308], [0.336, 8.646, 10.524], [6.067, 0.804, 11.765], [1.891, 1.73, 6.348], [5.171, 9.845, 7.634], [1.832, 2.573, 11.01], [8.015, 0.734, 7.164], [0.844, 2.901, 6.853], [9.876, 7.42, 11.04], [9.223, 9.119, 5.998], [2.683, 10.059, 7.78], [0.941, 3.118, 8.466], [1.089, 8.14, 13.05], [7.835, 8.873, 9.473], [2.395, 0.167, 6.293], [2.014, 4.977, 11.943], [5.355, 1.488, 14.138], [8.362, 2.306, 6.985], [8.886, 10.098, 9.585], [4.749, 7.971, 5.576], [0.517, 7.113, 6.115], [4.431, 6.442, 5.961], [8.456, 7.631, 10.302], [0.293, 8.938, 8.113], [0.607, 0.778, 9.611], [5.069, 9.499, 6.035], [10.475, 6.842, 19.671], [9.271, 3.263, 17.664], [9.138, 0.029, 16.808], [3.879, 8.582, 21.526], [4.996, 6.834, 21.815], [6.361, -0.169, 23.287], [2.438, 3.084, 18.952], [3.877, 5.087, 21.527], [4.994, -0.168, 21.812], [2.422, -0.187, 18.607], [10.153, 5.838, 10.748], [7.66, 8.576, 22.916], [3.879, 1.585, 21.525], [5.984, 7.452, 14.745], [9.129, 5.08, 21.527], [6.405, 1.577, 21.329], [8.804, -0.174, 23.338], [5.501, 4.952, 17.444], [6.659, 5.766, 16.061], [2.411, 8.581, 22.92], [9.282, 6.751, 17.905], [3.555, 3.334, 23.339], [2.149, 7.62, 11.987], [5.308, 3.434, 19.655], [8.804, 3.325, 23.336], [4.994, 3.335, 21.813], [8.809, 6.828, 23.344], [7.656, 1.576, 22.913], [6.688, 1.555, 19.145], [10.542, 1.571, 17.554], [0.34, 3.155, 13.157], [2.408, 1.583, 22.915], [4.35, -0.356, 17.858], [1.112, 3.333, 23.289], [9.13, 8.576, 21.526], [1.157, 8.625, 19.233], [2.476, 7.085, 19.739], [10.248, 6.828, 21.818], [10.244, 3.328, 21.813], [1.159, 8.571, 21.336], [7.659, 5.077, 22.916], [7.932, 9.774, 15.415], [7.155, 8.827, 19.324], [3.56, 6.835, 23.346], [1.172, 1.494, 19.201], [0.585, 9.618, 15.99], [3.474, 3.131, 16.034], [5.221, -0.332, 19.687], [6.407, 8.574, 21.332], [6.367, 6.828, 23.289], [4.068, 3.44, 17.797], [10.514, 3.27, 19.642], [6.362, 3.331, 23.287], [2.408, 5.083, 22.919], [10.224, 1.076, 14.82], [1.155, 1.576, 21.331], [9.229, 3.396, 15.63], [6.698, 5.036, 19.233], [6.406, 5.078, 21.331], [4.061, 8.133, 17.58], [1.157, 5.077, 21.333], [7.982, 1.537, 17.457], [7.861, 0.041, 19.778], [3.554, -0.166, 23.337], [9.128, 1.576, 21.523], [4.148, 6.24, 12.76], [1.117, 6.828, 23.294], [1.113, -0.167, 23.288], [10.64, -0.199, 19.761], [1.343, 5.019, 19.226], [5.221, 6.637, 19.635], [10.244, -0.173, 21.814], [6.213, 3.404, 12.362], [10.081, 7.64, 12.651], [4.488, 0.443, 14.783], [7.034, 7.508, 16.96], [9.48, 2.585, 14.126], [0.556, 7.801, 15.864], [7.824, 3.323, 19.212], [9.514, 7.057, 15.87], [6.496, 8.941, 15.965], [8.021, 5.117, 17.41], [5.008, 1.586, 17.844], [1.074, 7.515, 17.494], [10.507, 4.994, 17.781], [3.045, 5.323, 18.064], [6.856, 4.724, 14.455], [7.83, 6.8, 19.403], [3.796, 6.813, 18.627], [1.228, 0.181, 14.673], [5.519, 7.272, 13.032], [4.918, 9.818, 15.723], [3.226, 2.472, 14.725], [9.15, 8.888, 18.039]]}, "run_times": ["melt and quench of 2 cells with the learned potential PET-MAD, 64 runs (166 atoms): 2,776 to 7,722 s each on 4 vCPUs (AMD EPYC, Intel Xeon).", "r²SCAN relaxation, 128 runs (166 atoms): 108 to 814 s each on 16 vCPUs (AMD EPYC, Intel Xeon).", "HSE06 single point, 4 runs (166 atoms): 473 to 689 s each on 16 vCPUs (AMD EPYC)."]}